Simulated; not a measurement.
{"material": "amorphous Be₂Nb₂O₇ on Si", "family": "amorphous insulators on silicon, germanium and other cubic channels", "design": {"channel": "Si", "host": "Nb", "guest": "Be", "share": 0.5, "nitrogen": 0}, "what": "band alignment of amorphous Be₂Nb₂O₇ and Si(001), as the mean of 10 stacks", "method": "A stack is periodic, with two abrupt interfaces on Si(001), and has no native oxide, interlayer or hydrogen. No fixed charge is added. The insulator has just enough extra anions to take the electrons of the faces' cut bonds. The insulator was melted and quenched between the faces by the learned potential PET-MAD, with every mass set to 25 u, under restraints that keep the channel whole, its back bonds free of anions, the anions apart and the film unpolarised. Then r²SCAN relaxed it for up to about eight steps at one k-point, with the channel's inner planes held, and lined up the two sides by the potentials at their atoms. The insulator's edges are medians over 6 cells of the glass alone, which PET-MAD quenched and r²SCAN relaxed. They are from PBE0 with 1/ε∞ of exact exchange, in one snapshot of PET-MAD's zero-point and 300 K vibrations. The channel's edges are HSE06's at r²SCAN's lattice, with the valence edge raised as spin–orbit coupling raises r²SCAN's. The code is our DFT code, but for the channel's lattice and spin–orbit shift and the glass's ε∞, which are VASP's. VASP is version 6.6.1, in our patched build r9 for the channel, and our patched build r10 for the permittivity. Stacks and cells of the glass are tested by their structures, with limits of our own, and those that fail are left out of the means. A stack fails if no chain of bonds leads through its insulator, if it holds a molecule of N₂, or if it partly crystallised. A cell of the glass fails for either of the last two reasons, and also counts as partly crystallised if neighbouring cations' bond-order vectors q₆ overlap by over 0.5 on average. One with a bond between two anions is also run in r²SCAN on 2×2×2 k-points, and fails unless it has a gap of at least 0.5 eV there. Any that fail several tests are counted under only one. The method's own check against measurements was made without these tests. In 1 of the 6 cells of the glass that count, the relaxation stopped with a force of over 0.1 eV/Å left. The largest is 0.39 eV/Å. In 3 of the 6 cells of the glass that count, the conduction edge passes over a different number of empty levels in the snapshot than at rest, so its shift with the vibrations is partly a change of level. PET-MAD gives forces in two ways, as the gradient of its energy and by a quicker direct prediction, which needn't agree with it. The glass alone was quenched with the gradient. The stacks, and the glasses in the method's own check against measurements, were quenched with the direct forces. On average, the middles of the stacks' films are 100% as dense as the glass. The optical permittivity is from r²SCAN in VASP.", "check_against_measurements": {"summary": "This method failed its check, against internal photoemission from one group on 12 channels and photoemission from seven groups on silicon. Between channels, a change in the insulator's conduction edge over the channel's valence edge was 0.68 eV off (root mean square), where 0.5 was allowed and predicting no change gives 0.70. A change of insulator was 0.69 eV off for electrons, against 0.64, and 0.87 for holes, against 0.92. Without silica, both were about twice as far off as predicting no change. Against internal photoemission, the conduction edges of insulators other than silica lay 0.5 eV too low on silicon, on average, and 0.5 eV too high on germanium. Barriers for holes were 0.7 eV too high on average, and Al₂O₃'s and HfO₂'s on silicon 0.9 to 2.3 eV too high. Nine of the alloy channels weren't compared, SiGe among them. The channel's gap, which the barrier for electrons subtracts, is unchecked, as are the density, the permittivity and the bonds.", "properties": {}}, "caveats": ["The potential feels no long-range field, and it sets where the ions near the interface end up, and so the interface's dipole. Melting eight pairs again in r²SCAN moved their mean barriers by up to 0.7 eV, and the standard errors leave that out.", "A stack has a gap if r²SCAN gives it over 0.3 eV at its one k-point. The others are averaged in, and the mean is unsound if they are the majority.", "By our own rule, a cell is partly crystallised if its cations' strongest Bragg peak is over half a perfect crystal's. Glassy ones have 0.15 to 0.4 of it, and some lie between.", "The hybrid's gaps of these glasses can miss those of real films by about 2 eV either way. Silica's is 9.9 eV against a measured 8.9 (Afanas'ev and Stesmans, 2000)."], "percent_of_stacks_with_a_gap": 30.0, "channel_gap_ev": 1.117, "values": {"electron_barrier_ev": null, "hole_barrier_ev": null, "insulator_gap_ev": 5.613, "density_g_cm3": 3.436, "optical_permittivity": 3.436}, "standard_errors_of_sampling": {"electron_barrier_ev": 0.137, "hole_barrier_ev": 0.082, "insulator_gap_ev": 0.171, "density_g_cm3": 0.081, "optical_permittivity": 0.093}, "standard_deviation_between_stacks_ev": 0.182, "with_the_glass_edges_from": {"r2scan": {"electron_barrier_ev": null, "hole_barrier_ev": null}, "hse06": {"electron_barrier_ev": null, "hole_barrier_ev": null}, "dielectric_dependent_pbe0_at_rest": {"electron_barrier_ev": null, "hole_barrier_ev": null}}, "tests_of_the_structures": {"stacks": {"calculated": 10, "passed": 10}, "cells_of_the_glass": {"calculated": 6, "passed": 6}}, "definitions": "The barrier for holes is the channel's valence edge less the insulator's, and that for electrons is the insulator's conduction edge less the channel's. By our own rule, the glass's valence edge passes over one filled level for every 20 anions, which in oxides usually puts it 0.2 to 0.7 eV under the highest, and with nitrogen can put it further. Its conduction edge passes over up to as many empty levels that are spread over fewer than ten atoms.", "notes_on_the_results": {"why_null": "Most of this design's stacks have no gap, so charge can cross their interfaces and pin the line-up. The mean barriers are left null, as are those of each stack with no gap."}, "run_times": ["r²SCAN and HSE06 on the channel's crystal in our DFT code (8 atoms): 26 s on 16 vCPUs (Intel Xeon).", "melt and quench of the insulator on the channel with PET-MAD, 10 runs (225 atoms): 705 to 1,757 s each on 16 vCPUs (AMD EPYC, Intel Xeon).", "r²SCAN relaxation of the stack in our DFT code, 10 runs (225 atoms): 147 to 414 s each on 16 vCPUs (AMD EPYC, Intel Xeon).", "melt, quench and vibrations of the glass with PET-MAD, on its energy's gradient, 6 runs (110 atoms): 6,662 to 7,071 s each on 4 vCPUs (AMD EPYC).", "r²SCAN relaxation of the glass in our DFT code, 6 runs (110 atoms): 147 to 1,696 s each on 16 vCPUs (AMD EPYC, Intel Xeon).", "levels of the glass in our DFT code, once with HSE06 and twice with dielectric-dependent PBE0, 6 runs (110 atoms): 192 to 618 s each on 16 vCPUs (AMD EPYC)."]}